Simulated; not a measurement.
{"formula": "IrGeP", "space_group": "Pmn2_1", "property": "electronic permittivity and Born charges", "method": {"name": "HSE06 perturbation theory, with the ions held, on the structure from r²SCAN", "program": "dft", "known_error": "In our tests of HSE06 on 19 crystals without moments, the electronic permittivity was typically 2% from the measured one, and at worst 35% too low."}, "notes": ["The indices and the reflectance, at normal incidence, hold well below the gap and above the vibrations, and the polarisability is by Clausius and Mossotti's relation. A single permittivity is a mean over directions, and the single index and the reflectance follow from the mean electronic permittivity. The principal indices are listed lowest first, and the birefringence is their spread.", "Tensors have x along a and y in the plane of a and b, and a Born tensor is that of the atom at its site's listed position, with a row for each direction of the field.", "The structure's stability wasn't tested in HSE06.", "The values leave out spin–orbit coupling."], "caution": "Some of these results are doubtful; see the notes after them.", "structure": {"cell": {"a": 2.904, "b": 5.388, "c": 6.101}, "sites": [["Ir", "2a", 0, 0.2265, 0], ["Ge", "2a", 0, 0.4099, 0.3724], ["P", "2a", 0, 0.0816, 0.6323]], "relaxed_in": "r²SCAN", "starting_structure": "a calculated one from the Alexandria database"}, "values": {"electronic_permittivity": 17.0, "refractive_index": 4.12, "principal_refractive_indices": [3.82, 4.141, 4.39], "birefringence": 0.57, "reflectance_below_the_gap": 0.372, "electronic_polarisability_Å3_per_formula_unit": 9.6, "electronic_permittivity_tensor": [[14.6, 0, 0], [0, 17.1, 0], [0, 0, 19.3]], "born_charges_e": [{"site": "Ir", "mean": -4.99, "tensor": [[-5.9, 0, 0], [0, -5.02, 0.32], [0, 1.38, -4.05]]}, {"site": "Ge", "mean": 2.79, "tensor": [[2.95, 0, 0], [0, 2.92, 0.01], [0, -0.22, 2.49]]}, {"site": "P", "mean": 2.2, "tensor": [[2.95, 0, 0], [0, 2.1, 0.04], [0, -0.14, 1.56]]}]}, "ground_state": {"method": "r²SCAN", "program": "dft", "energy_above_hull_meV_per_atom": 10, "magnetic_order": "none"}, "notes_on_the_results": {"notes": ["Where the gap without exact exchange is narrow or closed, as it is here, HSE06's electronic permittivity can be far off.", "The remaining notes are on the crystal's structure and ground state.", "In r²SCAN, a gap as narrow as this crystal's is often half the real one, or less."]}, "run_times": {"this_property": ["HSE06 single point (6 atoms, 84 k-points): 15 s on 16 vCPUs (AMD EPYC).", "HSE06 DFPT permittivity and Born charges with their ground state (6 atoms, 84 k-points, 1,024-point k-mesh for the field's response in a reduced basis, 1,800-point k-mesh for the sum of the electric susceptibility, 45-point k-mesh for the exact exchange in that response): 12 min on 32 vCPUs (AMD EPYC).", "Together these used 6.7 vCPU-hours."]}}